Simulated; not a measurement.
{"formula": "Ca4Mg3Ag", "space_group": "P4/mmm", "property": "Bader charges", "method": {"name": "r²SCAN, with Bader's analysis of the density", "program": "our DFT code", "known_error": "In our tests on over 100 crystals, our DFT code's and VASP's mean charges of an element differed by 0.01 e in the median, and by about 0.3 e at most, in perchlorates, where our DFT code's match a calculation with all the electrons."}, "notes": ["Sites are numbered by element in the order of the structure's list, and are given only where an element's atoms differ by 0.05 e or more.", "A Bader charge is not an oxidation state: in a salt it's usually smaller, and in an alloy it also counts how the atoms share the space.", "Our own script averages the atoms' charges, and gives any maximum of the density on a bond between two like atoms of a non-metal or metalloid to those atoms.", "Electrons between the atoms, as in an electride, count as an atom's unless the density has a maximum there."], "values": {"mean_charges_e": {"Ca": 1.23, "Mg": -1.11, "Ag": -1.62}, "charges_of_unlike_sites_e": {"Ca1": 1.19, "Ca2": 1.28, "Mg1": -1.21, "Mg2": -1.06}, "mean_basin_volumes_Å3": {"Ca": 17.5, "Mg": 42.0, "Ag": 40.7}}, "structure": {"cell": {"a": 3.874, "c": 15.772}, "sites": [["Ca", "2g", 0, 0, 0.1291], ["Ca", "2g", 0, 0, 0.389], ["Mg", "1c", 0.5, 0.5, 0], ["Mg", "2h", 0.5, 0.5, 0.2574], ["Ag", "1d", 0.5, 0.5, 0.5]], "relaxed_in": "r²SCAN", "starting_structure": "a calculated one from the Alexandria database"}, "ground_state": {"method": "r²SCAN", "program": "our DFT code", "energy_above_hull_meV_per_atom": 42, "magnetic_order": "none"}, "repeats": [{"of": "Bader's analysis", "report": ["The program critic2 divided VASP's r²SCAN density of our DFT code's structure among the atoms by Bader's method.", "Bader charges, in e, as each element's mean: Ca +1.23, Mg −1.10 and Ag −1.61.", "Where an element's atoms differ, their charges by site are: Ca1 +1.19, Ca2 +1.27, Mg1 −1.20 and Mg2 −1.05."]}], "run_times": {"this_property": ["Our DFT code, r²SCAN single point with Bader charges (8 atoms, 392 k-points): 19 s on 4 vCPUs (AMD EPYC)."]}}